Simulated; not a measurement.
{"formula": "Sr4SnSi3", "space_group": "Pmm2", "property": "Mössbauer parameters", "of": {"nucleus": "119Sn"}, "method": {"name": "r²SCAN", "program": "dft", "known_error": "In our tests its isomer shifts missed 27 measured ones by 0.12 mm/s on average, and its splittings were typically a quarter off, and too large for tin(II)."}, "notes": ["The parameters are for atoms at rest. Velocities are for the γ ray of 23.87 keV. The splitting has the sign of eQVzz, for the excited level's tabulated quadrupole moment Q of −132 mb (Stone, IAEA, INDC(NDS)-0833, 2021).", "The isomer shift is against CaSnO₃ or SnO₂, from the density at the nucleus by a straight line that is fitted to the measured shifts of 27 sites. How well it ranks similar crystals hasn't been tested.", "Spin–orbit coupling is left out, which can move the gradients at and beside Sn. In our tests it moved some heavy elements' by next to nothing, and Bi's in Bi₂Se₃ by over half."], "structure": {"cell": {"a": 4.186, "b": 4.894, "c": 11.532}, "sites": [["Sr", "1a", 0, 0, 0], ["Sr", "1b", 0, 0.5, 0.4841], ["Sr", "1c", 0.5, 0, 0.2649], ["Sr", "1d", 0.5, 0.5, 0.7728], ["Sn", "1a", 0, 0, 0.6982], ["Si", "1b", 0, 0.5, 0.1927], ["Si", "1c", 0.5, 0, 0.5506], ["Si", "1d", 0.5, 0.5, 0.0683]], "relaxed_in": "r²SCAN", "starting_structure": "a calculated one, made by putting other elements into a structure from the Materials Project or the Crystallography Open Database and relaxing it with the learned potential PET-OMat"}, "values": {"sites": {"Sn": {"isomer_shift_mm_per_s": 1.87, "quadrupole_splitting_mm_per_s": 1.58, "Vzz_1e21_V_per_m2": -18.1, "asymmetry": 0.57, "Vzz_axis": "along b"}}}, "ground_state": {"method": "r²SCAN", "program": "dft", "energy_above_hull_meV_per_atom": 32, "magnetic_order": "none"}, "notes_on_the_results": {"notes": ["By Löwdin's projections, Sn's valence shell holds 1.27 s and 2.96 p electrons, of which the p orbital along the axis of Vzz holds 1.18 electrons, and the two across it 0.89 each on average. These counts move charge from anions to cations, so they compare only between sites with like neighbours, and to about 0.03 electron. In our tests such counts followed large changes of a gradient, but not always those of about 10%. In a few test crystals an s electron was worth about +3.6 mm/s of shift, and a p electron −0.4."]}, "run_times": {"this_property": ["r²SCAN single point with electric field gradients, 2 runs (8 atoms): 13 s (792 k-points) and 25 s (1,680 k-points) on 16 vCPUs (AMD EPYC).", "r²SCAN single point (8 atoms, 378 k-points): 40 s on 4 vCPUs (AMD EPYC).", "Together these used 13 vCPU-minutes."]}}